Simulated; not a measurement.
{"formula": "Zr3NiRh2Al3", "space_group": "P-62m", "property": "electric field gradients and quadrupole couplings", "method": {"name": "r²SCAN", "program": "our DFT code", "known_error": "In our tests on 74 crystals, 83 quadrupole couplings of various elements lay typically 10% from the measured ones, and within 25% four times in five, though small ones can be far off."}, "notes": ["The gradients are for atoms at rest. Vzz is the tensor's principal value of largest size. A coupling is the size of eQVzz/h, for the isotope's tabulated quadrupole moment Q (Stone, IAEA, INDC(NDS)-0833, 2021).", "The gradient at Ni is less sure than the known error says. In our repeats of gradients over 0.3 × 10²¹ V/m² that passed our other checks, our DFT code's and VASP's sizes differed by over a quarter at 17 of 48 sites of Ni and 12 of 44 of Ir, against 4% of all others."], "caution": "Some of these results are doubtful; see the notes after them.", "structure": {"cell": {"a": 7.091, "c": 3.452}, "sites": [["Zr", "3f", 0.4059, 0, 0], ["Ni", "1a", 0, 0, 0], ["Rh", "2d", "1/3", "2/3", 0.5], ["Al", "3g", 0.755, 0, 0.5]], "relaxed_in": "r²SCAN", "starting_structure": "a calculated one from the Open Quantum Materials Database"}, "values": {"sites": {"Zr": {"Vzz_1e21_V_per_m2": 4.54, "asymmetry": 0.56, "isotope": "91Zr", "quadrupole_coupling_size_MHz": 19.3, "highest_NQR_line_MHz": 5.5}, "Ni": {"Vzz_1e21_V_per_m2": 2.59, "asymmetry": 0.0, "isotope": "61Ni", "quadrupole_coupling_size_MHz": 10.1, "highest_NQR_line_MHz": 5.07}, "Rh": {"Vzz_1e21_V_per_m2": 17.7, "asymmetry": 0.0}, "Al": {"Vzz_1e21_V_per_m2": 0.86, "asymmetry": 0.61, "Vzz_axis": "along c", "isotope": "27Al", "quadrupole_coupling_size_MHz": 3.06, "highest_NQR_line_MHz": 0.863}}}, "ground_state": {"method": "r²SCAN", "program": "our DFT code", "energy_above_hull_meV_per_atom": 0, "magnetic_order": "none"}, "notes_on_the_results": {"notes": ["By Löwdin's projections, Al's p orbital along the axis of Vzz holds 0.80 electrons, and the two across it 0.85 each on average. These counts move charge from anions to cations, so they compare only between sites with like neighbours, and to about 0.03 electron. In our tests an imbalance of under 0.2 electron followed the gradient poorly.", "At Zr, Ni and Rh, a coarser mesh of k-points may change the gradient by up to a quarter, or by 0.04 × 10²¹ V/m² where it is small."]}, "run_times": {"this_property": ["Our DFT code, r²SCAN single point with electric field gradients (9 atoms, 3,456 k-points): 21 s on 16 vCPUs (AMD EPYC).", "Our DFT code, r²SCAN single point with electric field gradients (9 atoms, 1,458 k-points): 32 s on 4 vCPUs (AMD EPYC).", "Our DFT code, r²SCAN single point (9 atoms, 686 k-points): 32 s on 4 vCPUs (AMD EPYC).", "Together these used 9.9 vCPU-minutes."]}}